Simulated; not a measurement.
{"formula": "V4AlSn", "space_group": "P4/mmm", "property": "electric field gradients and quadrupole couplings", "method": {"name": "r²SCAN", "program": "dft", "known_error": "In our tests on 74 crystals, none a known magnet or with a U, 83 quadrupole couplings lay typically 10% from the measured ones, but small ones can be far off, and in four salts with nearly degenerate d orbitals Fe's Mössbauer splittings were mostly 1.6 to 3 times too large."}, "notes": ["The gradients are for atoms at rest. Vzz is the tensor's principal value of largest size. A coupling is the size of eQVzz/h, for the isotope's tabulated quadrupole moment Q (Stone, IAEA, INDC(NDS)-0833, 2021). A site's number counts its element's sites in the structure's order.", "Spin–orbit coupling is left out, which can move the gradients at and beside Sn. In our tests it moved some heavy elements' by next to nothing, and Bi's in Bi₂Se₃ by over half.", "The gradients are those of the magnetic state, whose order, uneven filling of the orbitals or slight distortion can give a site a gradient or an asymmetry that the structure's symmetry forbids. Where it makes a site's atoms differ, the largest is given. An NQR line leaves out the hyperfine field of that order, which would split it.", "The remaining notes are on the crystal's structure and ground state.", "r²SCAN can give a metal moments that are too large, or that the real one lacks, and can choose the wrong order."], "caution": "Some of these results are doubtful; see the notes after them.", "values": {"sites": {"V1": {"Vzz_1e21_V_per_m2": -1.09, "asymmetry": 0.0, "isotope": "51V", "quadrupole_coupling_size_MHz": 1.38, "highest_NQR_line_MHz": 0.295}, "V2": {"Vzz_1e21_V_per_m2": 0.5, "asymmetry": 0.0, "isotope": "51V", "quadrupole_coupling_size_MHz": 0.632, "highest_NQR_line_MHz": 0.135}, "Al": {"Vzz_1e21_V_per_m2": -2.29, "asymmetry": 0.0, "Vzz_axis": "along c (towards a neighbouring V)", "isotope": "27Al", "quadrupole_coupling_size_MHz": 8.11, "highest_NQR_line_MHz": 2.43}, "Sn": {"Vzz_1e21_V_per_m2": -12.4, "asymmetry": 0.0}}}, "structure": {"cell": {"a": 3.242, "c": 8.763}, "sites": [["V", "2g", 0, 0, 0.3109], ["V", "2h", 0.5, 0.5, 0.1705], ["Al", "1a", 0, 0, 0], ["Sn", "1d", 0.5, 0.5, 0.5]], "relaxed_in": "r²SCAN", "starting_structure": "a calculated one from the Open Quantum Materials Database"}, "ground_state": {"method": "r²SCAN", "program": "dft", "energy_above_hull_meV_per_atom": 54, "magnetic_order": "antiferromagnetic"}, "notes_on_the_results": {"notes": ["By Löwdin's projections, Al's p orbital along the axis of Vzz holds 0.96 electrons, and the two across it 0.82 each on average. These counts move charge from anions to cations, so they compare only between sites with like neighbours, and to about 0.03 electron. In our tests an imbalance of under 0.2 electron followed the gradient poorly.", "At V1, V2 and Sn, a coarser mesh of k-points may change the gradient by up to a quarter, or by 0.04 × 10²¹ V/m² where it is small.", "The remaining notes are on the crystal's structure and ground state.", "Another structure of this formula, one from Alexandria in space group Cmmm, lies 16 meV per atom below the crystal."]}, "run_times": {"this_property": ["r²SCAN single point with electric field gradients, 2 runs (6 atoms, spin-polarised): 28 s (1,960 k-points) and 77 s (4,332 k-points) on 16 vCPUs (AMD EPYC).", "r²SCAN single point (6 atoms, 968 k-points, spin-polarised): 84 s on 4 vCPUs (AMD EPYC).", "Together these used 34 vCPU-minutes."]}}